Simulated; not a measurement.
{"formula": "CoAl", "space_group": "Pm-3m", "property": "magnetic moments under pressure", "method": {"name": "r²SCAN, from cells of slightly less and more volume with the shape and atoms relaxed, at 0 K", "program": "dft", "known_error": "In our tests of r²SCAN on three strongly magnetic metals, the net moment's fall with pressure was within 12% of the measured one in two of them, but three times too small in YFe₂, and in 29 crystals whose d ln m/d ln V was 1 or more, another meta-GGA found no magnetic order in half, and typically differed by a factor of two in the rest."}, "notes": ["The remaining notes are on the crystal's structure and ground state.", "r²SCAN can give a metal moments that are too large, or that the real one lacks, and can choose the wrong order."], "caution": "The crystal's structure or ground state is in some doubt; see the notes after the results.", "structure": {"cell": {"a": 2.834}, "sites": [["Co", "1a", 0, 0, 0], ["Al", "1b", 0.5, 0.5, 0.5]], "relaxed_in": "r²SCAN", "starting_structure": "a calculated one from the Materials Project"}, "values": {"log_moment_slope_with_log_volume": 5.17, "hydrostatic_bulk_modulus_GPa": 174}, "measured": ["The measured bulk modulus is 162 GPa (quoted by Liu et al., PLoS One, 2015).", "Crystals usually soften as they warm, so a modulus that is measured at room temperature tends to lie below the true one at 0 K.", "Measured: bulk modulus 162 GPa (CsCl type).", "Measured: bulk modulus 162 GPa."], "ground_state": {"method": "r²SCAN", "program": "dft", "energy_above_hull_meV_per_atom": 0, "magnetic_order": "antiferromagnetic"}, "notes_on_the_results": {"notes": ["With 2% less and more volume (steps of 0.02 in ln V), and the shape and atoms relaxed, in the same magnetic order, the pressure changes by +3.66 and −3.30 GPa, which is a bulk modulus of 174 GPa.", "The integral of the spin density's size, which is 0.33 μB per atom, changes by −10.09% when squeezed and by +10.58% when stretched, so d ln m/d ln V is 5.17.", "The remaining notes are on the crystal's structure and ground state.", "In its magnetic order, a distortion strains the crystal by up to 1.7%, which is averaged out in the structure that is given."]}, "run_times": {"this_property": ["r²SCAN relaxation in a fixed cell, 5 runs (4 atoms, 4,608 k-points, spin-polarised, 1 step): 13 to 15 s each on 16 vCPUs, summing to 69 s."]}}